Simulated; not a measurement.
{"formula": "Rb2Na4Be2O5", "space_group": "P4_2/mnm", "property": "electric field gradients and quadrupole couplings", "method": {"name": "r²SCAN", "program": "dft", "known_error": "In our tests on 74 crystals, 83 quadrupole couplings of various elements lay typically 10% from the measured ones, and within 25% four times in five, though small ones can be far off."}, "notes": ["The gradients are for atoms at rest. Vzz is the tensor's principal value of largest size. A coupling is the size of eQVzz/h, for the isotope's tabulated quadrupole moment Q (Stone, IAEA, INDC(NDS)-0833, 2021). A site's number counts its element's sites in the structure's order.", "The remaining notes are on the crystal's structure and ground state.", "The gap in r²SCAN is typically 20 to 30% too narrow, by our tests."], "caution": "Some of these results are doubtful; see the notes after them.", "structure": {"cell": {"a": 6.09, "c": 9.814}, "sites": [["Rb", "4f", 0.3154, 0.3154, 0], ["Na", "4d", 0, 0.5, 0.25], ["Na", "4e", 0, 0, 0.2276], ["Be", "4g", 0.1832, 0.8168, 0], ["O", "2a", 0, 0, 0], ["O", "8j", 0.2332, 0.2332, 0.359]], "relaxed_in": "r²SCAN", "starting_structure": "a guess, made by putting other elements into another crystal's structure, and relaxing or resizing it with learned potentials"}, "values": {"sites": {"Rb": {"Vzz_1e21_V_per_m2": -6.17, "asymmetry": 0.97, "isotope": "87Rb", "quadrupole_coupling_size_MHz": 19.9, "highest_NQR_line_MHz": 11.4}, "Na1": {"Vzz_1e21_V_per_m2": 1.38, "asymmetry": 0.0, "Vzz_axis": "along c", "isotope": "23Na", "quadrupole_coupling_size_MHz": 3.46, "highest_NQR_line_MHz": 1.73}, "Na2": {"Vzz_1e21_V_per_m2": -0.68, "asymmetry": 0.22, "Vzz_axis": "along c (towards a neighbouring O)", "isotope": "23Na", "quadrupole_coupling_size_MHz": 1.72, "highest_NQR_line_MHz": 0.867}, "Be": {"Vzz_1e21_V_per_m2": 1.24, "asymmetry": 0.3, "isotope": "9Be", "quadrupole_coupling_size_MHz": 1.58, "highest_NQR_line_MHz": 0.802}, "O1": {"Vzz_1e21_V_per_m2": -4.63, "asymmetry": 0.71, "isotope": "17O", "quadrupole_coupling_size_MHz": 2.87, "highest_NQR_line_MHz": 0.795}, "O2": {"Vzz_1e21_V_per_m2": -3.22, "asymmetry": 0.51, "isotope": "17O", "quadrupole_coupling_size_MHz": 2.0, "highest_NQR_line_MHz": 0.572}}}, "ground_state": {"method": "r²SCAN", "program": "dft", "energy_above_hull_meV_per_atom": 0, "magnetic_order": "none"}, "notes_on_the_results": {"notes": ["Where the asymmetry is near 1, Vzz's sign and axis say little."]}, "run_times": {"this_property": ["r²SCAN single point with electric field gradients (26 atoms, 100 k-points): 18 s on 4 vCPUs (Intel Xeon)."]}}